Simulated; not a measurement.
{"formula": "Fe2AlGe", "space_group": "Pm-3m", "property": "magnetic moments under pressure", "method": {"name": "r²SCAN, from cells of slightly less and more volume with the shape and atoms relaxed, at 0 K", "program": "dft", "known_error": "In our tests of r²SCAN on three strongly magnetic metals, the net moment's fall with pressure was within 12% of the measured one in two of them, but three times too small in YFe₂, and in 29 crystals whose d ln m/d ln V was 1 or more, another meta-GGA found no magnetic order in half, and typically differed by a factor of two in the rest."}, "notes": ["The remaining notes are on the crystal's structure and ground state.", "r²SCAN puts the magnetic metals Cr, Fe and Co too low in energy beside many of their compounds, so one that has been made can seem unstable, most of all where that element is among its competing phases.", "r²SCAN can give a metal moments that are too large, or that the real one lacks, and can choose the wrong order."], "caution": "Some of these results are doubtful; see the notes after them.", "values": {"log_moment_slope_with_log_volume": 4.04, "hydrostatic_bulk_modulus_GPa": 112}, "structure": {"cell": {"a": 5.768}, "sites": [["Fe", "8g", 0.256, 0.256, 0.256], ["Al", "1a", 0, 0, 0], ["Al", "3d", 0.5, 0, 0], ["Ge", "1b", 0.5, 0.5, 0.5], ["Ge", "3c", 0, 0.5, 0.5]], "relaxed_in": "r²SCAN", "starting_structure": "a calculated one from the Open Quantum Materials Database"}, "ground_state": {"method": "r²SCAN", "program": "dft", "energy_above_hull_meV_per_atom": 195, "magnetic_order": "ferrimagnetic", "kind_of_order_is_decided_in_this_method": false}, "notes_on_the_results": {"notes": ["With 2% less and more volume (steps of 0.02 in ln V), and the shape and atoms relaxed, in the same magnetic order, the pressure changes by +2.29 and −2.17 GPa, which is a bulk modulus of 112 GPa.", "The integral of the spin density's size, which is 0.82 μB per atom, changes by −8.70% when squeezed and by +7.47% when stretched, so d ln m/d ln V is 4.04. The net moment changes by −0.048 and +0.038 μB per formula unit.", "Its elastic constants didn't settle whether the structure is mechanically stable, and these results are for it with its symmetry kept.", "The remaining notes are on the crystal's structure and ground state.", "The magnetic order is undecided, since the lowest states are too close to rank with confidence.", "In its magnetic order, a distortion strains the crystal by up to 0.2% and shifts atoms by up to 0.08 Å, which is averaged out in the structure that is given."]}, "run_times": {"this_property": ["r²SCAN relaxation in a fixed cell, 7 runs (16 atoms, 500 k-points, spin-polarised): from 42 s (2 steps) to 2.0 min (6 steps) on 16 vCPUs (AMD EPYC), summing to 8.6 min."]}}